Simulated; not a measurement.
{"fragment": "Ir(EtCp)(cod)", "formula": "IrC15H21", "covered_by": "(EtCp)*, 2 in the cell, or 1.2 a nm²", "abbreviations": {"EtCp": "ethylcyclopentadienyl, C7H9", "cod": "1,5-cyclooctadiene, C8H12"}, "face": "Ir(111)", "about": "Part of a network of reactions for the thermal atomic layer deposition of Ir on itself. The slab was cut from the crystal at rev-vdW-DF2's lattice (a = 3.859 Å), and is 11.1 Å thick, with its lowest 67% of atoms held. In rev-vdW-DF2's tests of this slab with Cl, CO and an adatom, a finer k-mesh than the energies' moved an energy of adsorption by up to 0.02 eV (1.0%), a wider cell (where the site was the same) by 0.05 eV (2.3%), and more held layers by 0.06 eV (2.9%), where the percentages are of those energies' mean size.", "method": "Plane-wave PAW DFT in our DFT code. rev-vdW-DF2 made the structures and vibrations, from starts that learned potentials proposed, and r²SCAN+rVV10, optB88-vdW and RPBE are single points on those structures. optB88-vdW is close kin to rev-vdW-DF2, so their agreement shows little. RPBE has no dispersion, so it binds large fragments too weakly, to the slab and to each other. A star marks what is adsorbed. Energies are electronic, with no zero-point energy unless they say so. PET-MAD ran with D3 dispersion. The slab is Ir150, with its lowest 100 atoms held, in a cell of 1.61 nm² by 32.5 Å, with a dipole correction. Its k-mesh is 2×2 shifted for structures and 3×3 shifted for energies, which are extrapolated from a Gaussian smearing of 0.2 eV. Each energy had a search for lower electronic states. rev-vdW-DF2's also tested for a magnet, and the other methods have spin only where it found one. In a bond or a structure the slab's atoms are marked (s) and the layer's (l), and z is from the slab's highest atom under the layer alone. Atoms count as bonded within 1.22 times the sum of their covalent radii plus 0.1 Å, and hollows of different stacking aren't told apart. Wavenumbers are with the slab held still, so by the reduced mass the stretch of a bond to one of its atoms is too low, by up to about half where that atom is much the lighter. The layer is held still too, so the stretch of a heavy atom's bond to one of its light atoms can be several times too low. The layer's copies are spectators, and whatever the equation names is added to them. Every structure has that same count, which stay whole on the slab but are arranged anew, and its energy is taken against the layer alone, as its own search arranged it, which needn't be the lowest way. What is added can squeeze the spectators into the rest of a small cell, which can cost more than on a wide face at this coverage. Only a metal atom that is added, bare or in a complex, may bond to spectators, and not if one of its ligands is their like. Any other bond to one counts as another species, and so as another step. Whether such a layer would form, or last at a process's temperature, isn't tested here.", "the_layer_alone_in_rev-vdW-DF2": {"copies_by_their_bonds": {"C to 1 Ir (×5)": 2}}, "known_errors": ["Against 9 binding energies of H, O and small molecules on Ru, Rh and Ir, derived from measurements, the mean absolute error was 0.33 eV (29% of the mean size) in rev-vdW-DF2, 0.49 (43%) in r²SCAN+rVV10, 0.33 (29%) in optB88-vdW and 0.29 (25%) in RPBE. In rev-vdW-DF2, all of them were too strong. RPBE's error is mostly that of NH₃ and two alkanes, which it binds too weakly or not at all. In rev-vdW-DF2, 7 differences between them of over 0.2 eV (0.61 on average) were 25% off, and 100% had the right sign. So rev-vdW-DF2 missed our pass mark (0.2 eV and 25%, with differences under 50% off and 85% right in sign). Trends between faces are barely tested. No measured case had a halogen, a precursor or a large ligand, or was on Mo or a compound.", "In all 26 whole reactions that were checked against tabulated enthalpies (of metal halides, carbonyls and RuO₄), all four methods put the way from the gaseous precursor to the film too far uphill, by a mean 1.6 to 1.9 eV a molecule (47% to 57% of the mean size). Their spread doesn't show this error, and how it's shared among the steps is unknown.", "That check is of clean faces. Among spectators only two values were checked, water's binding among O on Ru and CO's barrier to burning among O on Rh (with 0.44 of a layer, against the measured 0.5), and the mean absolute error was 0.18 eV (20% of the mean size) in rev-vdW-DF2, 0.33 (37%) in r²SCAN+rVV10, 0.18 (21%) in optB88-vdW and 0.27 (30%) in RPBE. These are too few for a pass.", "A lower arrangement may exist. A fragment that is no step's reactant has seldom had such a start.", "Of 161 random states and tops on covered faces, a search twice as long from another seed found one lower by over 0.1 eV for 29 (18%), by 1.12 eV at most, and only a higher one for 25. It found one for 1 of the 2 that had none.", "In 14 random cases with no spin in the narrower cells, VASP's r²SCAN+rVV10 gave the saddles' heights over their two ends within 0.008 eV of this program's on average (1.0% of their mean size), and 0.04 eV at worst."], "search": "The learned potential PET-MAD relaxed 56 starts, and then 32 changes to the lowest. The starts brought the free molecule down onto the layer or into a hole in it, or took its poses from the clean face, so a lower form may lie behind a barrier. Another learned potential relaxed the lowest again. DFT relaxed 5 of the proposed structures.", "reaction": "Ir(EtCp)(cod)(g) → Ir(EtCp)(cod)*", "its_energy_eV": {"covered": {"rev-vdW-DF2": -1.33, "r²SCAN+rVV10": -1.63, "optB88-vdW": -1.64, "RPBE": 0.84, "range": "2.48 eV, 182% of their mean size (0.31 eV without RPBE)", "signs": "differ, but only by RPBE's"}, "clean": {"rev-vdW-DF2": -1.34, "r²SCAN+rVV10": -1.66, "optB88-vdW": -1.46, "RPBE": 0.24}}, "rise_from_the_clean_face_eV": {"rev-vdW-DF2": 0.01, "r²SCAN+rVV10": 0.03, "optB88-vdW": -0.18, "RPBE": 0.6, "range": "0.78 eV, 380% of their mean size (0.21 eV without RPBE)", "signs": "differ, but only by RPBE's"}, "in_rev-vdW-DF2": {"bonded": "no bond to the slab", "bonded_on_the_clean_face": "C to 1 Ir", "bonds_to_the_slab_Å": "none, and the nearest contact is 2.34 Å", "own_bonds_Å": {"C2–C6": 1.53, "Ir1–C9": 2.3, "C6–C9": 1.5, "Ir1–C10": 2.22, "C9–C10": 1.45, "Ir1–C12": 2.25, "C10–C12": 1.44, "Ir1–C14": 2.26, "C12–C14": 1.43, "Ir1–C16": 2.29, "C9–C16": 1.42, "C14–C16": 1.44, "Ir1–C18": 2.11, "Ir1–C20": 2.11, "C18–C20": 1.44, "C20–C22": 1.51, "C22–C25": 1.54, "Ir1–C28": 2.13, "C25–C28": 1.53, "Ir1–C30": 2.12, "C28–C30": 1.44, "C30–C32": 1.52, "C18–C35": 1.52, "C32–C35": 1.54}, "bader_charge_e": 0.0, "bader_charges_e": {"Ir1": 0.55, "C2": 0.03, "C6": 0.06, "C9": -0.06, "C10": -0.14, "C12": -0.1, "C14": -0.11, "C16": -0.1, "C18": -0.11, "C20": -0.1, "C22": 0.05, "C25": 0.05, "C28": -0.09, "C30": -0.09, "C32": 0.05, "C35": 0.04}, "work_function_eV": {"the_layer_alone": 4.25, "with_it": 4.05}, "wavenumbers_cm-1": "22 29 36 41 60 75 78 81 92 124 145 169 183 209 239 252 273 290 321 324 354 393 409 424 494 511 533 568 582 615 635 687 694 763 765 771 796 807 814 823 828 853 863 869 880 889 894 931 956 972 978 989 991 1000 1027 1038 1044 1053 1055 1070 1126 1140 1158 1180 1184 1207 1210 1216 1244 1267 1274 1289 1294 1300 1310 1334 1337 1347 1356 1374 1382 1398 1403 1419 1424 1428 1431 1439 1456 1462 2709 2812 2838 2865 2880 2898 2901 2928 2932 2939 2947 2952 2972 2992 2994 3005 3014 3050 3125 3136 3146", "to_the_nearest_spectators_Å": ["H8–H(l) 2.21", "H21–H(l) 2.36"], "structure_Å": "Ir1 0.00 0.00 4.50; C2 -2.66 2.54 3.66; H3 -2.90 2.81 4.70; H4 -1.59 2.73 3.49; H5 -3.23 3.20 2.99; C6 -3.01 1.09 3.36; H7 -2.82 0.89 2.28; H8 -4.10 0.93 3.49; C9 -2.27 0.06 4.16; C10 -1.69 -1.16 3.65; H11 -1.72 -1.47 2.60; C12 -1.15 -1.92 4.76; H13 -0.71 -2.91 4.71; C14 -1.33 -1.13 5.93; H15 -1.02 -1.40 6.94; C16 -2.03 0.08 5.57; H17 -2.30 0.88 6.25; C18 0.86 1.09 2.90; H19 0.09 1.23 2.10; C20 1.45 -0.22 2.98; H21 1.12 -0.94 2.21; C22 2.86 -0.46 3.48; H23 3.59 -0.08 2.73; H24 3.02 -1.54 3.55; C25 3.09 0.19 4.86; H26 3.56 1.18 4.75; H27 3.80 -0.42 5.44; C28 1.78 0.33 5.63; H29 1.75 -0.23 6.57; C30 0.98 1.53 5.59; H31 0.43 1.78 6.51; C32 1.34 2.74 4.75; H33 0.48 3.44 4.79; H34 2.20 3.28 5.18; C35 1.60 2.37 3.28; H36 1.28 3.18 2.61; H37 2.68 2.24 3.08; H(l) -5.48 -0.40 2.40; H(l) 0.23 -3.11 2.52"}, "notes": ["Ir(EtCp)(cod)* is bound differently on the clean face (C to 1 Ir), so the two faces' values are of unlike states."], "run_times": ["a search for a fragment's layers with the learned potential PET-MAD (262 atoms): 4,219 s on 16 vCPUs (AMD EPYC).", "anneals by molecular dynamics, and relaxations with a learned potential, and not DFT (182 atoms): 118 s on one shared H100.", "relaxations with a learned potential, and not DFT, 2 runs (182 to 219 atoms): 2 to 3 s each on one shared H100.", "rev-vdW-DF2 relaxation of a slab in our DFT code, 9 runs (182 to 219 atoms): 279 to 1,494 s each on 16 vCPUs (AMD EPYC).", "a run of our DFT code that needed more memory (182 atoms): 380 s on 16 vCPUs (AMD EPYC).", "rev-vdW-DF2 single point on a slab in our DFT code, with a search for lower electronic states, 2 runs (182 to 219 atoms): 706 to 1,802 s each on 32 vCPUs (AMD EPYC, Intel Xeon).", "a search for a fragment's poses with the learned potential PET-MAD (187 atoms): 888 s on 16 vCPUs (AMD EPYC).", "a search for a fragment's poses among spectators with the learned potential PET-MAD (219 atoms): 889 s on 16 vCPUs (AMD EPYC).", "r²SCAN+rVV10 single point on a slab in our DFT code, with a search for lower electronic states (182 atoms): 705 s on 16 vCPUs (AMD EPYC).", "optB88-vdW single point on a slab in our DFT code, with a search for lower electronic states (182 atoms): 253 s on 16 vCPUs (AMD EPYC).", "RPBE single point on a slab in our DFT code, with a search for lower electronic states (182 atoms): 208 s on 16 vCPUs (AMD EPYC).", "rev-vdW-DF2 single point on a slab in our DFT code, with a search for lower electronic states (182 atoms): 187 s on 16 vCPUs (Intel Xeon).", "rev-vdW-DF2 force constants of an adsorbate by finite differences in our DFT code, 7 runs (219 atoms): 2,556 to 8,496 s each on 16 vCPUs (AMD EPYC, Intel Xeon).", "r²SCAN+rVV10 single point on a slab in our DFT code, with a search for lower electronic states (219 atoms): 1,511 s on 32 vCPUs (Intel Xeon).", "optB88-vdW single point on a slab in our DFT code, with a search for lower electronic states (219 atoms): 203 s on 32 vCPUs (AMD EPYC).", "RPBE single point on a slab in our DFT code, with a search for lower electronic states (219 atoms): 421 s on 32 vCPUs (Intel Xeon)."]}